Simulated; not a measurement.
{"formula": "BiScIn2O6", "space_group": "R3", "property": "orbital make-up of the electronic states", "method": {"name": "r²SCAN, with Löwdin's projections of the states", "program": "our DFT code", "known_error": "In our tests on 61 crystals, our DFT code and VASP agreed within 0.05 eV on a centre and 1 point on a share nine times in ten, but another choice of orbitals often changes a share by 10 to 60% of itself, and typically moves a centre by 0.1 eV, or by 0.3 for an early metal's d and 0.7 for a metal's p."}, "notes": ["Our DFT code projects the states on free atoms' orbitals, made orthogonal by Löwdin's method, and our own script averages over energy, so counts and shares are approximate.", "A shell's centre is the mean energy of the middle 80% of its filled states, over all its element's atoms, and its marks are the means around their 10% and 90% points. Its count includes its share of the bonds, so a formally empty shell has one too.", "What a shell has below the lowest energy that is counted, as in the 2s bands of N, O and F, is left out, so its count can be short.", "Energies are from the valence-band top, and states are counted down to −12 eV, or −17 for Bi 6s and In 5s. A shell may have gaps between its marks, so its centre is a mean and needn't be a level. Weight in a distant band can pull a mark far out, and the centre too.", "The shares of the highest filled and the lowest empty state are means over any states that are degenerate with them. Those within 0.3 eV can differ, since a flatter band nearby can outweigh that state.", "The rest of the states lies in shells that aren't named, such as most elements' outer s, or in no orbital, as between the atoms. Most metals' empty p shells aren't projected on, so their neighbours' counts and shares take in part of that weight.", "The d shell of Sc is wide enough to take in part of the neighbours' states, so its weight in the filled states can be too high.", "These states are calculated without spin–orbit coupling, which would split Bi 6p and In 5p.", "The remaining notes are on the crystal's structure and ground state.", "With spin–orbit coupling a gap in r²SCAN is usually too narrow, so it needn't be nearer the real one than the gap without."], "values": {"filled_shells": {"Bi 6s": {"electrons_per_atom": 1.8, "centre_eV": -8.13, "lower_mark_eV": -9.5, "upper_mark_eV": -0.1}, "Bi 6p": {"electrons_per_atom": 1.3, "centre_eV": -3.89, "lower_mark_eV": -5.1, "upper_mark_eV": -2.3}, "Sc 3d": {"electrons_per_atom": 1.1, "centre_eV": -3.06, "lower_mark_eV": -5.3, "upper_mark_eV": -1.2}, "In 5s": {"electrons_per_atom": 0.6, "centre_eV": -5.42, "lower_mark_eV": -6.4, "upper_mark_eV": -3.3}, "In 5p": {"electrons_per_atom": 0.7, "centre_eV": -3.69, "lower_mark_eV": -5.6, "upper_mark_eV": -2.1}, "O 2p": {"electrons_per_atom": 5.0, "centre_eV": -2.64, "lower_mark_eV": -5.0, "upper_mark_eV": -1.1}}, "shares_within_0.3_eV_of_the_valence_band_top_percent": {"O 2p": 76, "Bi 6s": 16, "Sc 3d": 4, "In 5p": 1, "the rest": 3}, "shares_within_0.3_eV_of_the_conduction_band_bottom_percent": {"In 5s": 27, "O 2p": 21, "Bi 6p": 18, "In 5p": 7, "Sc 3d": 4, "Bi 6s": 3, "the rest": 20}, "shares_of_the_highest_filled_state_percent": {"O 2p": 75, "Bi 6s": 17, "Sc 3d": 5, "In 5p": 1, "the rest": 2}, "shares_of_the_lowest_empty_state_percent": {"In 5s": 43, "O 2p": 24, "Bi 6s": 6, "In 5p": 2, "Sc 3d": 1, "the rest": 24}}, "structure": {"cell": {"a": 5.605, "c": 14.685}, "sites": [["Bi", "3a", 0, 0, 0], ["Sc", "3a", 0, 0, 0.4883], ["In", "3a", 0, 0, 0.2759], ["In", "3a", 0, 0, 0.7814], ["O", "9b", 0.0265, 0.6689, 0.5479], ["O", "9b", 0.0344, 0.2954, 0.3859]], "relaxed_in": "r²SCAN", "starting_structure": "a calculated one from the Alexandria database"}, "ground_state": {"method": "r²SCAN", "program": "our DFT code", "energy_above_hull_meV_per_atom": 78, "magnetic_order": "none"}, "notes_on_the_results": {"notes": ["The remaining notes are on the crystal's structure and ground state.", "Without spin–orbit coupling, a wide gap in r²SCAN of an oxide of Bi is typically within about 10% of the measured edge of absorption."]}, "run_times": {"this_property": ["Our DFT code, r²SCAN single point with density of states (10 atoms, 6×6×6 k-mesh, 12×12×12 k-mesh for the density of states): 22 s on 16 vCPUs (AMD EPYC)."]}}